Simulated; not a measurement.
{"formula": "BaRh", "space_group": "P6_3/mmc", "property": "magnetic ground state among collinear orders", "method": {"name": "r²SCAN+rVV10", "program": "dft", "known_error": "On metals with no moment on V to Ni or in an f shell in our tests, it told rightly whether a magnet has a net moment or is an antiferromagnet in 4 of 7, gave moments to 7 of 18 that have no magnetic order, and made weak magnets' moments several times too large. Its competing phases and elements may have used any of our builds. Put on one zero, their energies agreed within 0.13 meV per atom in nine of ten, but about one magnetic run in fifty ended in another state."}, "notes": ["The moments are spins alone, and a site's is that within a sphere whose radius is about 0.4 of its atom's shortest bond.", "A label such as Rh1 counts that element's sites, in the structure's order.", "r²SCAN+rVV10 can give a metal moments that are too large, or that the real one lacks, and can choose the wrong order."], "caution": "Some of these results are doubtful; see the notes after them.", "structure": {"cell": {"a": 4.386, "c": 16.928}, "sites": [["Ba", "4f", "1/3", "2/3", 0.6274], ["Rh", "2b", 0, 0, 0.25], ["Rh", "2c", "1/3", "2/3", 0.25]], "relaxed_in": "r²SCAN+rVV10", "starting_structure": "a calculated one from the Open Quantum Materials Database"}, "values": {"magnetic_order": "ferromagnetic", "kind_of_order_is_decided_in_this_method": true, "net_moment_μB_per_formula_unit": 0.73, "magnetisation_T": 0.12, "site_moments_μB": {"Rh1": 0.51, "Rh2": 0.5}, "spin_polarisation_at_fermi_level_percent": -59, "list_of_orders": [{"order": "parallel spins", "energy_meV_per_magnetic_atom": 0}, {"order": "spins opposed in none of the Rh1–Rh2 pairs at 2.53 Å and half of the Rh1–Rh1 pairs at 8.47 Å", "energy_meV_per_magnetic_atom": 17.8}, {"order": "spins opposed in 2/3 of the Rh1–Rh2 pairs at 2.53 Å and none of the Rh1–Rh1 pairs at 8.47 Å (0.2 μB on only half of the Rh)", "energy_meV_per_magnetic_atom": 28}]}, "ground_state": {"method": "r²SCAN+rVV10", "program": "dft", "energy_above_hull_meV_per_atom": 11}, "notes_on_the_results": {"notes": ["By their coarse meshes of k-points, the list's energies can be several meV off.", "The polarisation is averaged over about 0.1 eV, and is negative since it favours the minority spin.", "This is the lowest state found from 13 collinear starts. The list's distances and energies, per Rh, are from rougher runs with fewer k-points, on the structure relaxed from parallel spins. With the two compared states relaxed and with the full k-points, the best other state lies 16.5 meV per Rh higher. The list leaves out further states, from +35 up.", "The ground state leaves out spin–orbit coupling, which is strong on Rh, and can change or remove the moments, and with them the order and any gap."]}}